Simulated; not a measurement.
{"formula": "YNi4Au3O12", "space_group": "Im-3", "property": "optical response and colour of a metal", "method": {"name": "r²SCAN+U (U = 2.4 eV on Ni)", "program": "dft", "known_error": "In our tests on 21 metals, its reflectance near 633 nm missed the measured one by 4 percentage points in the median, but by 19 to 28 in copper, TiN and AuAl₂, and in an earlier test by 38 in VN."}, "notes": ["The spectrum is that of independent particles, without local fields or spin–orbit coupling. The free electrons' damping isn't calculated, but taken as 0.1 eV. The transitions between bands are smeared by 0.1 eV, and their lifetimes, which would smooth peaks and dips, are left out.", "A reflectance is a flat surface's at normal incidence, and the colour is that of its mirror reflection in daylight. They and ε are means over polarisations. The film is free-standing and has that mean ε, and the sunlight is AM1.5G. The sphere is far smaller than the wavelength, and a value for a range is a mean over photon energy. The dip is the lowest clear local minimum from 390 to 750 nm, and its place is only rough.", "These are the figures of the magnetic order that is given, and can change much with that order. The plasma energy and colour can be far off if the moments are false.", "The lowest plasmon is taken as the first energy at which ε₁ rises through zero with an ε₂ under 2, or under 5 if that zero is sharp.", "The remaining notes are on the crystal's structure and ground state.", "r²SCAN+U can choose the wrong magnetic order, or give one to a crystal that really has none."], "caution": "The crystal's structure or ground state is in some doubt; see the notes after the results.", "values": {"unscreened_plasma_energy_of_free_electrons_eV": 2.52, "lowest_plasmon_eV": null, "interband_onset_eV": null, "reflectance_percent": {"450 nm": 24, "550 nm": 18, "633 nm": 15, "650 nm": 14}, "permittivity_at_633_nm": {"ε1": 3.4, "ε2": 2.6}, "dip_in_reflectance": {"wavelength_nm": 660, "reflectance_percent": 14}, "interband_ε2": {"0.5 eV": 14, "0.75 eV": 16, "1 eV": 9.1, "1.25 eV": 6.9, "1.5 eV": 4.9, "2 eV": 2.5, "3 eV": 4.5, "5 eV": 6.6}, "colour_CIELAB": {"L*": 49, "a*": 0, "b*": -10, "C*": 10}, "sunlight_absorbed_by_an_opaque_piece_percent": 69, "daylight_through_a_10_nm_film_percent": 73, "absorption_of_a_small_sphere_in_water_um2_per_um3": {"400 to 700 nm": 10, "700 to 1350 nm": 17}, "mean_interband_ε2_from_800_to_2500_nm": 10}, "structure": {"cell": {"a": 7.415}, "sites": [["Y", "2a", 0, 0, 0], ["Ni", "8c", 0.25, 0.25, 0.25], ["Au", "6b", 0, 0.5, 0.5], ["O", "24g", 0, 0.174, 0.2938]], "relaxed_in": "r²SCAN+U (U = 2.4 eV on Ni)", "starting_structure": "a calculated one from the Open Quantum Materials Database"}, "ground_state": {"method": "r²SCAN+U", "program": "dft", "energy_above_hull_meV_per_atom": 0, "magnetic_order": "ferromagnetic"}, "notes_on_the_results": {"notes": ["The mean ε₁ first rises through zero at 1.54 eV, but with an ε₂ of 4.5 that is too damped to count as a plasmon. With such a loss a zero counts only if its width is under a fifth of its energy, and this one's width is 1.19 eV. The mean ε has no plasmon up to 24 eV.", "Up to 8 eV, the mean ε₂ of the transitions between bands has a local peak of 7.2 at 4.6 eV. It is already over 1 at 0.3 eV, the lowest energy that is looked at, so no onset is given.", "Between 0.5 and 5 eV, a small sphere of it in water absorbs with its most prominent peak at 1.52 eV, where its cross-section for each volume is 23 μm² per μm³ and ε is −0.19 + 4.8i. By 5 eV that cross-section has risen further, to 48. The sphere's plasmon needs ε₁ near −3.5 and a small ε₂.", "The remaining notes are on the crystal's structure and ground state.", "The Ni ions lie on a symmetry axis and, by a rough count from the net moment, may have their d level partly filled, and no run started from a Jahn–Teller distortion that alternates from ion to ion. So r²SCAN+U could have missed a gap that needs such a distortion, or an order of the orbitals or charges.", "The crystal comes out as a metal with its U, which suits insulators: a U favours moments, and an order of charges or orbitals that would open a gap can be missed."]}, "run_times": {"this_property": ["r²SCAN+U single point with independent-particle optics (20 atoms, 8×8×8 k-mesh, 203 bands, k·p interpolation between the k-points, spin-polarised): 62 s on 16 vCPUs (AMD EPYC)."]}}